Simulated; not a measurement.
{"formula": "FeInAlF6", "space_group": "C2", "property": "electric field gradients and quadrupole couplings", "method": {"name": "r²SCAN+U (U = 2.5 eV on Fe)", "program": "dft", "known_error": "In our tests on 74 crystals, none a known magnet or with a U, 83 quadrupole couplings lay typically 10% from the measured ones, but small ones can be far off, and in four salts with nearly degenerate d orbitals Fe's Mössbauer splittings were mostly 1.6 to 3 times too large."}, "notes": ["The gradients are for atoms at rest. Vzz is the tensor's principal value of largest size. A coupling is the size of eQVzz/h, for the isotope's tabulated quadrupole moment Q (Stone, IAEA, INDC(NDS)-0833, 2021). A site's number counts its element's sites in the structure's order.", "Spin–orbit coupling is left out, which can move the gradients at and beside In. In our tests it moved some heavy elements' by next to nothing, and Bi's in Bi₂Se₃ by over half.", "The gradients are those of the magnetic state, whose order, uneven filling of the orbitals or slight distortion can give a site a gradient or an asymmetry that the structure's symmetry forbids. Where it makes a site's atoms differ, the largest is given. An NQR line leaves out the hyperfine field of that order, which would split it.", "The remaining notes are on the crystal's structure and ground state.", "The crystal's structure is within 0.1 Å of space group P312.", "In our tests on five chlorides and bromides, the gap in r²SCAN with a U was up to 1.5 eV too narrow. We have tested no fluoride, whose gap may be several eV too narrow.", "r²SCAN+U can choose the wrong magnetic order, or give one to a crystal that really has none.", "With a U, an order of the d orbitals can distort a crystal far more than it really does."], "caution": "Some of these results are doubtful; see the notes after them.", "values": {"sites": {"Fe": {"Vzz_1e21_V_per_m2": 17.7, "asymmetry": 0.64}, "In": {"Vzz_1e21_V_per_m2": -2.63, "asymmetry": 0.17, "isotope": "115In", "quadrupole_coupling_size_MHz": 49.2, "highest_NQR_line_MHz": 8.17}, "Al": {"Vzz_1e21_V_per_m2": 0.27, "asymmetry": 0.18, "Vzz_axis": "at 64° to its shortest bond (to F)", "isotope": "27Al", "quadrupole_coupling_size_MHz": 0.948, "highest_NQR_line_MHz": 0.283}, "F1": {"Vzz_1e21_V_per_m2": -5.68, "asymmetry": 0.89}, "F2": {"Vzz_1e21_V_per_m2": -5.58, "asymmetry": 0.9}, "F3": {"Vzz_1e21_V_per_m2": -5.43, "asymmetry": 0.95}}}, "structure": {"cell": {"a": 5.262, "b": 9.136, "c": 5.896, "beta": 90.12}, "sites": [["Fe", "2a", 0, 0, 0], ["In", "2b", 0, 0.6645, 0.5], ["Al", "2a", 0, 0.3332, 0], ["F", "4c", 0.1213, 0.1843, 0.8263], ["F", "4c", 0.1562, 0.4676, 0.8233], ["F", "4c", 0.212, 0.8442, 0.8296]], "relaxed_in": "r²SCAN+U (U = 2.5 eV on Fe)", "starting_structure": "a calculated one from the Alexandria database"}, "ground_state": {"method": "r²SCAN+U", "program": "dft", "energy_above_hull_meV_per_atom": 55, "magnetic_order": "ferromagnetic", "kind_of_order_is_decided_in_this_method": false}, "notes_on_the_results": {"notes": ["By Löwdin's projections, Al's p orbital along the axis of Vzz holds 0.37 electrons, and the two across it 0.39 each on average. These counts move charge from anions to cations, so they compare only between sites with like neighbours, and to about 0.03 electron. In our tests an imbalance of under 0.2 electron followed the gradient poorly.", "Where the asymmetry is near 1, Vzz's sign and axis say little.", "The remaining notes are on the crystal's structure and ground state.", "The crystal's relaxation began in space group P312 with 9 atoms in the primitive cell, and didn't keep that symmetry.", "The magnetic order is undecided, since the lowest states are too close to rank with confidence.", "The gap depends on the order: in r²SCAN+U and on the same k-points, another state, with opposed spins and no net moment, has a gap that is 0.06 eV wider.", "The electrons with a U may settle in several states, and this is the lowest that a search found in this cell."]}, "run_times": {"this_property": ["r²SCAN+U single point with electric field gradients (9 atoms, 288 k-points, spin-polarised): 31 s on 16 vCPUs (AMD EPYC).", "r²SCAN+U single point (9 atoms, 288 k-points, spin-polarised): 38 s on 16 vCPUs (AMD EPYC).", "Together these used 18 vCPU-minutes."]}}